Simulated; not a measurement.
{"formula": "PtSc6S4", "space_group": "Cmcm", "property": "optical response and colour of a metal", "method": {"name": "r²SCAN", "program": "dft", "known_error": "In our tests on 21 metals, its reflectance near 633 nm missed the measured one by 4 percentage points in the median, but by 19 to 28 in copper, TiN and AuAl₂, and in an earlier test by 38 in VN."}, "notes": ["The spectrum is that of independent particles, without local fields or spin–orbit coupling. The free electrons' damping isn't calculated, but taken as 0.1 eV. The transitions between bands are smeared by 0.1 eV, and their lifetimes, which would smooth peaks and dips, are left out.", "A reflectance is a flat surface's at normal incidence, and the colour is that of its mirror reflection in daylight. They and ε are means over polarisations. The film is free-standing and has that mean ε, and the sunlight is AM1.5G. The sphere is far smaller than the wavelength, and a value for a range is a mean over photon energy.", "The lowest plasmon is taken as the first energy at which ε₁ rises through zero with an ε₂ under 2, or under 5 if that zero is sharp. The strongest peak of energy loss can lie far higher. Over 8 eV ε₁ often grazes zero, so the plasmon can be many eV wide, and another zero could have counted. Its energy hasn't been tested against measurement."], "structure": {"cell": {"a": 3.62, "b": 12.103, "c": 18.775}, "sites": [["Pt", "4c", 0, 0.1668, 0.25], ["Sc", "4a", 0, 0, 0], ["Sc", "4c", 0, 0.8317, 0.25], ["Sc", "8f", 0, 0.273, 0.0902], ["Sc", "8f", 0, 0.4438, 0.6659], ["S", "8f", 0, 0.086, 0.6241], ["S", "8f", 0, 0.3594, 0.5394]], "relaxed_in": "r²SCAN", "starting_structure": "a calculated one from the Alexandria database"}, "values": {"unscreened_plasma_energy_of_free_electrons_eV": 2.49, "least_unscreened_plasma_energy_over_polarisations_eV": 1.86, "polarisation_of_plasmon_and_onset": "along a", "lowest_plasmon_eV": 18.13, "interband_onset_eV": null, "reflectance_percent": {"450 nm": 31, "550 nm": 46, "633 nm": 54, "650 nm": 55}, "permittivity_at_633_nm": {"ε1": -4.5, "ε2": 10}, "interband_ε2": {"0.5 eV": 65, "0.75 eV": 39, "1 eV": 32, "1.25 eV": 27, "1.5 eV": 17, "2 eV": 9.7, "3 eV": 4.7, "5 eV": 6.1}, "plasmonic_quality_−ε1/ε2_at_633_nm": 0.44, "colour_CIELAB": {"L*": 74, "a*": 1, "b*": 19, "C*": 19}, "sunlight_absorbed_by_an_opaque_piece_percent": 45, "daylight_through_a_10_nm_film_percent": 48, "width_of_hyperbolic_range_eV": 0.0, "absorption_of_a_small_sphere_in_water_um2_per_um3": {"400 to 700 nm": 31, "700 to 1350 nm": 6.8}, "mean_interband_ε2_from_800_to_2500_nm": 34}, "ground_state": {"method": "r²SCAN", "program": "dft", "energy_above_hull_meV_per_atom": 8, "magnetic_order": "none"}, "notes_on_the_results": {"notes": ["The free electrons' plasma energy is 2.49 eV (3.2 along a, 2.3 along b and 1.9 along c). The plasmon is given for light polarised along a, where the crystal conducts best. That polarisation's ε₁ first rises through zero at 2.67 eV, but with an ε₂ of 4.6 that is too damped to count as a plasmon. With such a loss a zero counts only if its width is under a fifth of its energy, and this one's width is 1.50 eV. The lowest zero that is sharp, or has little loss, is the plasmon at 18.13 eV.", "Up to 8 eV, the mean ε₂ of the transitions between bands has a local peak of 6.9 at 5.7 eV. For light polarised along a, the ε₂ of the transitions between bands is already over 1 at 0.3 eV, the lowest energy that is looked at, so no onset is given. A clear window, in which it stays under 1 just above the plasmon, is looked for only where the plasmon lies under 5 eV.", "At 633 nm, depending on the polarisation, it reflects 56% along a, 52% along b and 55% along c, a contrast of 3 points by the unrounded values.", "Between 0.5 and 5 eV, a small sphere of it in water absorbs with its most prominent peak at 2.58 eV, where its cross-section for each volume is 38 μm² per μm³ and ε is −0.47 + 4.9i for the polarisation that absorbs most. By 5 eV that cross-section has risen further, to 47. The sphere's plasmon needs ε₁ near −3.5 and a small ε₂.", "From 7.03 eV to 7.97 eV, ε₁ is negative for one polarisation and positive for another, and that is the widest of several such stretches. But to count as hyperbolic it has to be larger in size than ε₂ in both, and no such range is 0.05 eV wide. Within that stretch it comes nearest at 7.60 eV, where ε is −0.64 + 5.7i along a, −0.59 + 5.8i along b and 0.50 + 5.8i along c."]}, "run_times": {"this_property": ["r²SCAN single point with independent-particle optics (22 atoms, 160 k-points, 299 bands, k·p interpolation between the k-points): 2.2 min on 16 vCPUs (Intel Xeon)."]}}